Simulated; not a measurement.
{"formula": "Ba2Bi", "space_group": "I4/mmm", "property": "surface energy and work function", "of": {"face": "(1 0 1)", "terminations": ["Ba, with Ba at 0.91 Å and Bi at 1.86 Å beneath it as cut", "Ba, with Bi at 0.95 Å beneath it as cut"]}, "method": {"name": "r²SCAN+rVV10 on a slab", "program": "dft", "known_error": "In our r²SCAN tests, work functions were 0.2 eV too low on average and up to 0.7 (37 faces of 16 crystals), and five elements' mean surface energies within 21% of measurement; compounds' are untested."}, "notes": ["The surface stress is rough: in our test on one face of a metal, it went from 0.8 to 1.9 N/m with the mesh and the thickness.", "The cut breaks 15.3 Ba–Ba (3.72 to 4.60 Å) and 11.5 Ba–Bi (3.69 to 3.82 Å) bonds per nm², for the two new faces together.", "The slab's two sides differ, so its energy and stress are their means, and any pair of numbers is in the order of the terminations.", "The slab is bare and stoichiometric. A learned potential (PET-OMat) chose its cut and starting positions, from which r²SCAN+rVV10 relaxed it, with its middle held. A reconstruction may have been missed, and no other thickness was tried.", "The values leave out spin–orbit coupling."], "structure": {"cell": {"a": 5.266, "c": 19.185}, "sites": [["Ba", "4c", 0, 0.5, 0], ["Ba", "4e", 0, 0, 0.1796], ["Bi", "4e", 0, 0, 0.3656]], "relaxed_in": "r²SCAN+rVV10", "starting_structure": "a calculated one from the Materials Project", "slab": {"atoms": 18, "thickness_A": 15.2, "surface_cell": {"a": 5.27, "b": 10.29, "gamma": 104.8}}}, "values": {"mean_surface_energy_J_per_m2": 0.52, "work_function_eV": [2.2, 2.23], "mean_tensile_surface_stress_averaged_over_directions_N_per_m": 0.6, "outer_atoms_move_out_from_slab_middle_A": [{"Ba": 0.39}, {"Ba": -0.38}]}, "ground_state": {"method": "r²SCAN+rVV10", "program": "dft", "energy_above_hull_meV_per_atom": 20, "magnetic_order": "none"}, "notes_on_the_results": {"notes": ["Another cut of this face gives 0.52 J/m²."]}, "run_times": {"this_property": ["The learned potential PET-OMat, first guess at the structure, which DFT may not use (6 atoms): 8 s on 4 vCPUs (Intel Xeon).", "The learned potential PET-OMat, screening and relaxations of candidate slabs, 3 runs (at most 112 atoms): from 24 s (1 face) to 2.5 min (12 faces) on 16 vCPUs, summing to 3.5 min.", "r²SCAN+rVV10 relaxation in a fixed cell, 4 runs (cell with vacuum): from 14 s (12 atoms, 49 k-points, 4 steps) to 2.0 min (24 atoms, 25 k-points, 7 steps) on 16 vCPUs (AMD EPYC), summing to 4.9 min.", "r²SCAN+rVV10 single point, 6 runs: from 13 s (12 atoms, 121 k-points, cell with vacuum) to 1.7 min (18 atoms, 66 k-points, cell with vacuum) on 16 vCPUs (AMD EPYC), summing to 4.6 min.", "r²SCAN+rVV10 single point, 2 runs (6 atoms): 28 s (847 k-points) and 36 s (1,152 k-points) on 4 vCPUs (AMD EPYC).", "Together these used 3.5 vCPU-hours.", "These runs were for 4 cuts of its faces together."]}}